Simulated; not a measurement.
{"formula": "Au3InSb2", "space_group": "I4/mmm", "property": "plasma frequency and Fermi velocity", "method": {"name": "r²SCAN", "program": "The DFT code and BoltzTraP2 26.3.1", "known_error": "In our tests on 28 metals, its plasma frequencies missed the measured ones by 13% in the median and were mostly too high, most of all in the magnets Fe and FeSn, at 1.7 and 2.6 times the measured."}, "notes": ["BoltzTraP2 interpolated the bands from 918 irreducible k-points. The sums over the Fermi surface are at 300 K, without spin–orbit coupling. The plasma frequency is Drude's, unscreened. All electrons are taken to have one mean free path λ, which isn't calculated. Correlations that make electrons heavier are left out."], "values": {"plasma_frequency_eV": 7.29, "rms_fermi_velocity_1e5_m_per_s": 11.2, "resistivity_times_mean_free_path_1e-16_ohm_m2": 11.1, "lowest_plasma_frequency_eV": 3.62, "highest_plasma_frequency_eV": 8.55, "resistivity_times_mean_free_path_along_best_axis_1e-16_ohm_m2": 8.26, "resistivity_times_mean_free_path_along_worst_axis_1e-16_ohm_m2": 34.2}, "structure": {"cell": {"a": 3.979, "c": 17.599}, "sites": [["Au", "2a", 0, 0, 0], ["Au", "4e", 0, 0, 0.3291], ["In", "2b", 0, 0, 0.5], ["Sb", "4e", 0, 0, 0.1555]], "relaxed_in": "r²SCAN", "starting_structure": "a calculated one from the Alexandria database"}, "ground_state": {"method": "r²SCAN", "program": "dft", "energy_above_hull_meV_per_atom": 30, "magnetic_order": "none"}, "notes_on_the_results": {"notes": ["The plasma frequency is 8.55 eV in the ab plane and 3.62 along c, with a root mean square of 7.29. On their own k-mesh, these sums have 0.37 states per eV and atom at the Fermi level.", "The resistivity times λ is 8.26 × 10⁻¹⁶ Ω m² in the ab plane and 34.2 along c, with a harmonic mean of 11.1."]}, "run_times": {"this_property": ["r²SCAN single point with band energies, 2 runs (6 atoms, 400 k-points): 14 s (bands at 60 k-points) and 21 s (bands at 157 k-points) on 4 vCPUs (AMD EPYC).", "r²SCAN single point with band energies, 5 runs (6 atoms, 400 k-points): from 10 s (bands at 351 k-points) to 16 s (bands at 320 k-points) on 16 vCPUs (AMD EPYC), summing to 70 s.", "BoltzTraP2, band interpolation and Boltzmann transport, 4 runs (6 atoms, 7 bands): from 11 s (157 irreducible k-points) to 15 s (918 irreducible k-points) on 4 vCPUs (AMD EPYC), summing to 53 s.", "Together these used 25 vCPU-minutes."]}}